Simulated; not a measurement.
{"formula": "LaSiAs3", "space_group": "Pbca", "property": "orbital make-up of the electronic states", "method": {"name": "r²SCAN, with Löwdin's projections of the states", "program": "our DFT code", "known_error": "In our tests on 61 crystals, our DFT code and VASP agreed within 0.05 eV on a centre and 1 point on a share nine times in ten, but another choice of orbitals often changes a share by 10 to 60% of itself, and typically moves a centre by 0.1 eV, or by 0.3 for an early metal's d and 0.7 for a metal's p."}, "notes": ["Our DFT code projects the states on free atoms' orbitals, made orthogonal by Löwdin's method, and our own script averages over energy, so counts and shares are approximate.", "A shell's centre is the mean energy of the middle 80% of its filled states, over all its element's atoms, and its marks are the means around their 10% and 90% points. Its count includes its share of the bonds, so a formally empty shell has one too.", "Energies are from the Fermi level, and states are counted down to −12 eV, or −17 for La 5d, Si 3p, As 4s and As 4p. A shell may have gaps between its marks, so its centre is a mean and needn't be a level. Weight in a distant band can pull a mark far out, and the centre too.", "Densities of states are of both spins, and are converged to about 5%, except beside narrow peaks and in dips. Those at the Fermi level are averaged over about 0.1 eV, so beside a steep edge they take in its tail.", "The rest of the states lies in shells that aren't named, such as most elements' outer s, or in no orbital, as between the atoms. Most metals' empty p shells aren't projected on, so their neighbours' counts and shares take in part of that weight.", "The d shell of La is wide enough to take in part of the neighbours' states, so its weight in the filled states and at the Fermi level can be too high.", "The f shell of La is empty in the free atom, so its count is mixed in from other states, and its weight in the filled states and at the Fermi level depends much on the projection.", "The remaining notes are on the crystal's structure and ground state.", "A real form can lie above another if it is made at high pressure or temperature. DFT can also misrank two forms, as r²SCAN puts rutile above anatase, and hcp Co above bcc."], "structure": {"cell": {"a": 5.942, "b": 26.599, "c": 6.026}, "sites": [["La", "8c", 0.0014, 0.091, -0.0003], ["Si", "8c", 0.0837, 0.7073, 0.9141], ["As", "8c", 0.0034, 0.1255, 0.4953], ["As", "8c", 0.0216, 0.2119, 0.9593], ["As", "8c", 0.2497, 0.0002, 0.2505]], "relaxed_in": "r²SCAN", "starting_structure": "a measured one from the Crystallography Open Database"}, "values": {"filled_shells": {"La 5d": {"electrons_per_atom": 2.0, "centre_eV": null, "lower_mark_eV": null, "upper_mark_eV": -0.7}, "La 4f": {"electrons_per_atom": 0.2, "centre_eV": -1.22, "lower_mark_eV": -5.0, "upper_mark_eV": -0.3}, "Si 3p": {"electrons_per_atom": 2.5, "centre_eV": null, "lower_mark_eV": null, "upper_mark_eV": -1.5}, "As 4s": {"electrons_per_atom": 1.6, "centre_eV": -10.26, "lower_mark_eV": -12.5, "upper_mark_eV": -5.5}, "As 4p": {"electrons_per_atom": 3.6, "centre_eV": -2.31, "lower_mark_eV": -6.4, "upper_mark_eV": -0.6}}, "states_at_the_fermi_level_per_eV_per_atom": 0.25, "mean_states_per_eV_per_atom_in_ranges_from_the_fermi_level": {"−1.5 to 0 eV": 0.73, "−0.3 to 0 eV": 0.31, "0 to 0.3 eV": 0.16, "0 to 1.5 eV": 0.12}, "shares_at_the_fermi_level_percent": {"As 4p": 80, "La 5d": 8, "La 4f": 5, "As 4s": 3, "Si 3p": 2, "the rest": 3}, "states_at_the_fermi_level_per_eV_per_atom_of_its_element": {"La 5d": 0.098, "La 4f": 0.067, "Si 3p": 0.02, "As 4s": 0.011, "As 4p": 0.34}}, "ground_state": {"method": "r²SCAN", "program": "our DFT code", "energy_above_hull_meV_per_atom": 48, "magnetic_order": "none"}, "notes_on_the_results": {"notes": ["Part of La 5d lies far down, among the s bands, which pull its lower mark down to −9.7 eV, and can pull its centre too, which comes out at −2.53 eV, so neither is given as a value.", "Part of Si 3p lies far down, among the s bands, which pull its lower mark down to −11.4 eV, and can pull its centre too, which comes out at −4.86 eV, so neither is given as a value.", "Within 1.5 eV of the Fermi level the density of states, per eV and atom and averaged over about 0.1 eV, is highest (1.07) at −1.00 eV. Within 1.5 eV of the Fermi level it is lowest (0.076) at +0.45 eV.", "The remaining notes are on the crystal's structure and ground state.", "Another structure of this formula, one from the Materials Project in space group Pna2_1, lies 42 meV per atom below the crystal."]}, "run_times": {"this_property": ["Our DFT code, r²SCAN single point with density of states (40 atoms, 108 k-points, 363-point k-mesh for the density of states): 6.9 min on 16 vCPUs (AMD EPYC)."]}}